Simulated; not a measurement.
{"formula": "MnCu4Au", "space_group": "F-43m", "property": "plasma frequency and Fermi velocity", "method": {"name": "r²SCAN", "program": "The DFT code and BoltzTraP2 26.3.1", "known_error": "In our tests on 28 metals, its plasma frequencies missed the measured ones by 13% in the median and were mostly too high, most of all in the magnets Fe and FeSn, at 1.7 and 2.6 times the measured."}, "notes": ["BoltzTraP2 interpolated the bands from 1125 irreducible k-points. The sums over the Fermi surface are at 300 K, without spin–orbit coupling, averaged over magnetic domains. The plasma frequency is Drude's, unscreened. All electrons are taken to have one mean free path λ, which isn't calculated. Correlations that make electrons heavier are left out.", "These are the figures of the magnetic order that is given, and can change much with that order.", "The remaining notes are on the crystal's structure and ground state.", "r²SCAN can give a metal moments that are too large, or that the real one lacks, and can choose the wrong order."], "caution": "The crystal's structure or ground state is in some doubt; see the notes after the results.", "values": {"plasma_frequency_eV": 4.14, "rms_fermi_velocity_1e5_m_per_s": 4.78, "resistivity_times_mean_free_path_1e-16_ohm_m2": 15.1}, "structure": {"cell": {"a": 6.818}, "sites": [["Mn", "4a", 0, 0, 0], ["Cu", "16e", 0.6251, 0.6251, 0.6251], ["Au", "4c", 0.25, 0.25, 0.25]], "relaxed_in": "r²SCAN", "starting_structure": "a calculated one from the Alexandria database"}, "ground_state": {"method": "r²SCAN", "program": "dft", "energy_above_hull_meV_per_atom": 58, "magnetic_order": "antiferromagnetic"}, "notes_on_the_results": {"notes": ["On their own k-mesh, these sums have 0.38 states per eV and atom at the Fermi level.", "The remaining notes are on the crystal's structure and ground state.", "In its magnetic order, a distortion strains the crystal by up to 0.2% and shifts atoms by up to 0.03 Å, which is averaged out in the structure that is given."]}, "run_times": {"this_property": ["r²SCAN single point with band energies, 20 runs (24 atoms, 432 k-points, spin-polarised): from 65 s (bands at 40 k-points) to 6.2 min (bands at 187 k-points) on 16 vCPUs, summing to 73 min.", "BoltzTraP2, band interpolation and Boltzmann transport, 5 runs (24 atoms, 20 bands): from 6 s (40 irreducible k-points) to 14 s (1,125 irreducible k-points) on 4 vCPUs, summing to 49 s.", "Together these used 20 vCPU-hours."]}}